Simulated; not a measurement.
{"formula": "LiLaAmSbO6", "space_group": "P-1", "property": "relaxed structure and formation energy", "method": {"name": "r²SCAN", "program": "dft", "known_error": "On compounds of Pa to Cm in our tests, with or without rVV10, it missed over 50 measured formation enthalpies by 0.07 to 0.08 eV per atom and 147 volumes by 2.2% on average."}, "notes": ["DFT took every step of the relaxation. No distortion of lower symmetry was looked for, except any that an order of spins or orbitals brings, so the crystal may be unstable against one.", "The values with spin–orbit coupling rest on a further run, with no atom moved and the spins started along c. All the others leave it out. With Pa to Cm we haven't tested the coupling's effect on the formation energy against measurement, and it can differ much between functionals and between programs.", "The hull is built from a list of measured and predicted phases of these elements, in the same method. Most of those were relaxed by a learned potential and then loosely by DFT, which in a few left the potential's cell as it was.", "In our tests the cohesive energies of Th to Cm missed by up to 1 eV per atom.", "The density takes Am's mass number as 243.", "A label such as Li1 counts that element's sites, in the structure's order.", "Our list of phases has no other structure of this formula, so none was compared.", "Nearly all the compounds of Am from which the hull is built are copies of like elements' compounds, so a missing competing phase is likelier than usual.", "A partly filled 5f shell has several states in r²SCAN, and a calculation can end in one that is up to 0.1 eV per atom above the lowest, with another gap and another ranking of the magnetic orders. In our tests against measurement, r²SCAN bound trivalent americium too weakly, by about 0.8 eV for each Am atom, and tetravalent by 0.4. So it can make americium divalent where it really isn't.", "The moments on americium are the spins alone, without the orbital moment. In trivalent americium, the usual kind, the orbital moment cancels the spin, so americium may really have no moment.", "Americium has no stable isotope, so this crystal is radioactive.", "Its two gaps alone don't show whether spin–orbit coupling has inverted the bands.", "With spin–orbit coupling a gap in r²SCAN is usually too narrow, unless the bands are inverted, so it needn't be nearer the real one than the gap without.", "r²SCAN can choose the wrong magnetic order, or give one to a crystal that really has none."], "caution": "Some of these results are doubtful; see the notes after them.", "structure": {"cell": {"a": 5.58, "b": 5.739, "c": 7.898, "alpha": 89.88, "beta": 89.64, "gamma": 89.15}, "sites": [["Li", "1a", 0, 0, 0], ["Li", "1h", 0.5, 0.5, 0.5], ["La", "2i", 0.0098, 0.4504, 0.7512], ["Am", "2i", 0.4933, 0.9494, 0.7498], ["Sb", "1b", 0, 0, 0.5], ["Sb", "1e", 0.5, 0.5, 0], ["O", "2i", 0.0962, 0.9738, 0.2583], ["O", "2i", 0.1855, 0.7104, 0.5478], ["O", "2i", 0.2068, 0.6878, 0.9579], ["O", "2i", 0.2932, 0.1816, 0.5462], ["O", "2i", 0.3206, 0.2071, 0.9542], ["O", "2i", 0.4164, 0.4681, 0.2429]], "relaxed_in": "r²SCAN", "before_relaxation": {"source": "a guess, made by putting other elements into another crystal's structure, with its cell estimated from like compounds, by learned potentials and a fit to DFT's volumes", "space_group": "P-1", "cell": {"a": 5.532, "b": 5.699, "c": 7.921, "alpha": 89.97, "beta": 89.67, "gamma": 89.66}, "sites": [["Li", "1a", 0, 0, 0], ["Li", "1h", 0.5, 0.5, 0.5], ["La", "2i", 0.0145, 0.4488, 0.7513], ["Am", "2i", 0.4846, 0.9453, 0.749], ["Sb", "1b", 0, 0, 0.5], ["Sb", "1e", 0.5, 0.5, 0], ["O", "2i", 0.1061, 0.9696, 0.2618], ["O", "2i", 0.1927, 0.7158, 0.5564], ["O", "2i", 0.2126, 0.6954, 0.9515], ["O", "2i", 0.286, 0.1913, 0.5532], ["O", "2i", 0.3138, 0.2143, 0.9427], ["O", "2i", 0.4031, 0.4606, 0.239]]}}, "values": {"formation_energy_eV_per_atom": -2.705, "energy_above_hull_meV_per_atom": 27, "cohesive_energy_eV_per_atom": 5.44, "band_gap_eV": 0.53, "gap_is_direct": false, "least_direct_gap_eV": 0.55, "density_g_per_cm3": 7.97, "volume_Å3_per_atom": 12.64, "magnetic_order": "ferromagnetic", "kind_of_order_is_decided_in_this_method": false, "net_moment_μB_per_formula_unit": 6.0, "formation_energy_with_spin_orbit_eV_per_atom": -2.713, "band_gap_with_spin_orbit_eV": 0.35, "dimensions_of_bonding": 3, "is_polar": false, "nearest_neighbours_Å": {"Sb–O": 1.98, "Li–O": 2.1, "Am–O": 2.34, "La–O": 2.4}, "neighbours": {"Li1 and Li2": "6 O at 2.10 to 2.20 Å [LiO₆ octahedron]", "La": "8 O at 2.40 to 2.77 Å [1 more O at 3.24 Å]", "Am": "8 O at 2.34 to 2.75 Å [2 more O at 3.31 to 3.39 Å]", "Sb1 and Sb2": "6 O at 1.98 to 2.00 Å [SbO₆ octahedron]", "O1 and O6": "1 Sb at 1.98 to 1.99 Å, 1 Li at 2.10 to 2.12 Å, 1 Am at 2.34 to 2.44 Å and 1 La at 2.42 to 2.51 Å", "O2 and O3": "1 Sb at 1.98 Å, 1 Li at 2.14 to 2.15 Å, 2 La (1 at 2.40 to 2.41 and 1 at 2.71 to 2.77 Å) and 1 Am at 2.74 to 2.75 Å", "O4 and O5": "1 Sb at 1.99 to 2.00 Å, 1 Li at 2.19 to 2.20 Å, 2 Am (1 at 2.36 to 2.38 and 1 at 2.71 to 2.72 Å) and 1 La at 2.72 to 2.74 Å"}, "shortest_distances_of_other_pairs_Å": {"Li–La": 3.24, "Am–Sb": 3.25, "Li–Am": 3.25, "La–Sb": 3.26, "La–Am": 3.91, "Li–Sb": 3.95, "La–La": 3.97, "Am–Am": 3.99}, "lowest_mixture_of_other_formulas": [{"formula": "LiLa2SbO6", "space_group": "P2_1/c", "share_of_atoms": 0.5, "formation_energy_eV_per_atom": -2.866, "structure_is_from": "the Materials Project"}, {"formula": "Am3SbO7", "space_group": "Cmcm", "share_of_atoms": 0.367, "formation_energy_eV_per_atom": -2.808, "structure_is_by_analogy": true}, {"formula": "Li3SbO4", "space_group": "P2/c", "share_of_atoms": 0.133, "formation_energy_eV_per_atom": -2.022, "structure_is_from": "the Materials Project"}], "energy_above_that_mixture_meV_per_atom": 27}, "notes_on_the_results": {"notes": ["Through its 6 O, Li1 shares faces with 2 La, edges with 4 Am, and corners with 2 La and 6 Sb. Through its 6 O, Li2 shares faces with 2 Am, edges with 4 La, and corners with 2 Am and 6 Sb. Through its 8 O, La shares faces with 1 Li and 1 Sb, edges with 2 Li, 2 La, 2 Am and 2 Sb, and corners with 1 Li, 6 Am and 1 Sb. Through its 8 O, Am shares faces with 1 Li and 1 Sb, edges with 2 Li, 2 La, 2 Am and 2 Sb, and corners with 1 Li, 6 La and 1 Sb. Through its 6 O, Sb1 shares faces with 2 La, edges with 4 Am, and corners with 6 Li and 2 La. Through its 6 O, Sb2 shares faces with 2 Am, edges with 4 La, and corners with 6 Li and 2 Am.", "The formation energy is relative to bcc Li, double hcp La, distorted double hcp Am (antiferromagnetic in r²SCAN, unlike the real metal), rhombohedral Sb and O₂ molecules.", "The relaxed crystal is itself among the listed phases, one built by analogy with a form of LiLaNdSbO₆.", "The magnetic order is undecided, since the lowest states are too close to rank with confidence.", "The gap depends on the order: in r²SCAN and on the same k-points, another state, with opposed spins and no net moment, has a gap that is 0.08 eV wider.", "The band gap is indirect, from a point near k = (−0.26, 0.11, 0.03) to the zone-boundary point k = (0.5, 0.5, 0). Both edges of the gap belong to the majority spin. The least direct gap within one spin lies at the zone-boundary point k = (0.5, 0.5, 0). r²SCAN puts the filled 5f levels of americium too high and the empty ones too low, so the real gap may be much wider than r²SCAN's, as it was by 1.5 to 2 eV in our tests of three dioxides. Here k is in the reciprocal axes of the conventional cell."]}, "run_times": {"relaxation_and_ground_state": ["r²SCAN single point, 22 runs (spin-polarised): from 24 s (20 atoms, 64 k-points, light settings) to 3.1 min (40 atoms, 80 k-points) on 16 vCPUs, summing to 21 min.", "r²SCAN relaxation (20 atoms, 72 k-points, spin-polarised, 9 steps): 4.6 min on 16 vCPUs (Intel Xeon).", "r²SCAN single point with band energies, 3 runs (20 atoms, spin-polarised): from 82 s (60 k-points, bands at 18 k-points) to 2.7 min (160 k-points, bands at 277 k-points) on 16 vCPUs (Intel Xeon), summing to 5.9 min.", "r²SCAN+SOC single point with band energies, 2 runs (20 atoms, 60 k-points): 5.0 min (bands at 18 k-points) and 24 min (with a search for the band edges over many further k-points) on 16 vCPUs (Intel Xeon).", "Together these used 16 vCPU-hours."]}}